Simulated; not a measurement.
{"case": "Br as an interstitial at the interface of Ge on Si(110)", "method": "The results below are calculated by density functional theory, and not measured. Each follows the name of its functional. The learned potential PET-MAD relaxed 170 starting structures. From its lowest, the roomiest holes and displacements of the best, r²SCAN in our DFT code (PAW, 500 eV, Gaussian smearing of 0.1 eV) relaxed 40 to 0.02 eV/Å on a shifted 3×3 k-mesh, and gave the listed sites' values on 9×6. The cell keeps the clean superlattice's size. HSE06, also in our DFT code, ran on the whole cell at r²SCAN's structures. Its value is its difference from r²SCAN on 3×3, added to r²SCAN's. Taking that on 2×2 instead moves the energies and shifts that are given by up to 0.02 eV. Band edges are the bulk crystal's in the same functional, placed in the cell by the potential at its atoms. For the lower density, only each region's lowest site, and any undistorted rival of a distorted one, were relaxed again by r²SCAN in a wider cell, with spin where they had it and values on 4×4. The meshes leave a change of under about 0.03 eV between the densities unresolved. A site has spin only where a moment is given. Nothing has spin–orbit coupling.", "check_against_measurements": "Eight partition energies, of B, P and As between Si or Ge and SiGe and of Be and Zn at junctions on GaAs and InP, were compared with values worked out from measured concentrations, after scaling to the measured alloy where that differed. r²SCAN had the preferred side right in all eight and missed them by 0.05 eV (root mean square), and HSE06 by 0.07 eV, against 0.12 eV for guessing no preference. Arsenic was tested only against Ge, and the values on Si are means over two ordered alloys, of which that with 25% Ge gave P no preference. No measurement tested the segregation energies to the interface itself, the shifts, the offsets, any interstitial, any other dopant or host, or any other sort of junction.", "numerical_checks": "In 13 cases at such junctions, r²SCAN single points in VASP came within 0.02 eV of our DFT code's for one segregation energy each and any shift, and a finer k-mesh moved those by up to 0.02 eV. A longer search found no lower site for that energy. In eight more, with Li, Na, Cu, Br, Tl, Pb, Sc and Cd, r²SCAN in VASP came within 0.03 eV.", "limits": "This is one ordered interface at 0 K, with one dopant atom in each cell. It has no steps, dislocations, vacancies, clusters or second phases, which can dominate a real sample, and nothing tests whether so much of the dopant would dissolve.", "interface": "Calculated figures here are r²SCAN's, unless another method is named. The cell is a coherent (110) superlattice of 27 Å of Si and 29 Å of Ge, in the diamond structure, at r²SCAN's lattice constant of Si (a = 5.444 Å). The Ge is compressed by 4.1% in the plane. In r²SCAN the clean cell has a gap of only 0.04 eV on a k-mesh through Γ, so a small shift of the bands can move charge between the layers. The strained Ge's own valence and conduction bands overlap slightly in r²SCAN. The atoms and the period were relaxed in r²SCAN from the ideal lattice's sites. No intermixed or stepped interface was tried, and there are no dislocations.", "definitions": "The segregation energy is that of the cell with Br on the lowest site found at the interface, less that with it on the lowest found in one side's interior, both as an interstitial. It is negative where the dopant prefers the interface, which reaches from about 3.9 Å under the boundary to 4.1 Å over it. The boundary is the height at which Si, below, meets Ge. The energies in sites count from that lowest site at the interface. Every cell is neutral and has one dopant, so in an interior too the dopants form a sheet. Its carriers can pass to the other side, 1 to 2 nm away, so that reference isn't a bulk crystal's at a set Fermi level. The shift is the rise that the dopant gives to the bands of Ge against those of Si, from the electrostatic potential at each side's deep atoms, followed along its slope to the boundary. Only one of the cell's two interfaces is doped. An offset is the edge of Ge less that of Si. Br was also tried in place of Ge or Si, with DFT only where the potential put that near the lowest. Sites that replace different atoms are compared at the chemical potentials that the crystals Si and Ge set.", "warnings": ["Some of these results are doubtful; see the notes after them."], "dopant_density_in_1e14_per_cm2": 1.59, "segregation_energy_eV": {"from the interior of Si": {"r2SCAN": -0.25, "HSE06": -0.24}, "from the interior of Ge": {"r2SCAN": -0.01, "HSE06": -0.04}}, "band_offset_shift_eV": {"r2SCAN": null, "HSE06": null}, "lowest_site_at_the_interface": {"relaxed_in": "r2SCAN", "place": "the interface", "sort": "as an interstitial", "height_over_the_boundary_A": 2.5, "neighbours": "2 Ge at 2.40 to 2.47 Å", "largest_move_of_another_atom_A": 1.0}, "partition_energy_eV": {"inside Ge less inside Si": {"r2SCAN": -0.23, "HSE06": -0.19}}, "band_offsets_eV": {"r2SCAN": {"clean": {"valence": 0.85, "conduction": 0.02}}, "HSE06": {"clean": {"valence": 0.9, "conduction": -0.02}}}, "at_a_lower_density_in_r2SCAN": {"dopant_density_in_1e14_per_cm2": 0.8, "segregation_energy_eV": {"from the interior of Si": -0.35, "from the interior of Ge": 0.0}, "band_offset_shift_eV": null, "neighbours_at_the_interface": "2 Ge at 2.36 to 2.39 Å"}, "over_all_sorts_of_site_in_r2SCAN": {"lowest_sort": {"at the interface": "in place of Ge", "inside Si": "in place of Si", "inside Ge": "in place of Ge"}, "segregation_energy_eV": {"from the interior of Si": -0.56, "from the interior of Ge": 0.09}, "band_offset_shift_eV": null}, "sites": [{"relaxed_in": "r2SCAN", "place": "the interior of Si", "sort": "as an interstitial", "height_over_the_boundary_A": -15.5, "neighbours": "2 Si at 2.33 to 2.34 Å", "largest_move_of_another_atom_A": 0.9, "counts_as_the_interface": false, "energy_eV": {"r2SCAN": 0.25, "HSE06": 0.24}}, {"relaxed_in": "r2SCAN", "place": "the interior of Si", "sort": "in place of Si", "height_over_the_boundary_A": -14.4, "neighbours": "4 Si at 2.61 to 3.10 Å", "replaces_atom": 37, "moved_off_that_site_A": 0.4, "moment_muB": {"r2SCAN": 0.9}, "counts_as_the_interface": false, "energy_eV": {"r2SCAN": 0.2}}, {"relaxed_in": "r2SCAN", "place": "the interface", "sort": "as an interstitial", "height_over_the_boundary_A": -1.6, "neighbours": "2 Si at 2.32 to 2.36 Å", "largest_move_of_another_atom_A": 0.9, "counts_as_the_interface": true, "energy_eV": {"r2SCAN": 0.21}, "band_offset_shift_eV": {"r2SCAN": null}}, {"relaxed_in": "r2SCAN", "place": "the first atomic layer of Ge", "sort": "in place of Ge", "height_over_the_boundary_A": 0.2, "neighbours": "1 Si at 2.43 Å and 2 Ge at 2.69 to 2.74 Å", "replaces_atom": 85, "moved_off_that_site_A": 0.8, "counts_as_the_interface": true, "energy_eV": {"r2SCAN": -0.27}, "band_offset_shift_eV": {"r2SCAN": null}}, {"relaxed_in": "r2SCAN", "place": "the interface", "sort": "as an interstitial", "height_over_the_boundary_A": 0.5, "neighbours": "1 Si at 2.32 Å and 1 Ge at 2.45 Å", "largest_move_of_another_atom_A": 1.1, "counts_as_the_interface": true, "energy_eV": {"r2SCAN": 0.08}, "band_offset_shift_eV": {"r2SCAN": null}}, {"relaxed_in": "r2SCAN", "place": "the second atomic layer of Ge", "sort": "in place of Ge", "height_over_the_boundary_A": 2.2, "neighbours": "2 Ge at 2.44 to 2.60 Å", "replaces_atom": 91, "moved_off_that_site_A": 1.0, "largest_move_of_another_atom_A": 0.7, "counts_as_the_interface": true, "energy_eV": {"r2SCAN": -0.36, "HSE06": -0.3}, "band_offset_shift_eV": {"r2SCAN": null, "HSE06": null}}, {"relaxed_in": "r2SCAN", "place": "the interface", "sort": "as an interstitial", "height_over_the_boundary_A": 2.5, "neighbours": "2 Ge at 2.40 to 2.47 Å", "largest_move_of_another_atom_A": 1.0, "counts_as_the_interface": true, "energy_eV": {"r2SCAN": 0.0, "HSE06": 0.0}, "band_offset_shift_eV": {"r2SCAN": null, "HSE06": null}}, {"relaxed_in": "r2SCAN", "place": "the interface", "sort": "as an interstitial", "height_over_the_boundary_A": 4.5, "neighbours": "2 Ge at 2.40 to 2.46 Å", "largest_move_of_another_atom_A": 1.0, "counts_as_the_interface": true, "energy_eV": {"r2SCAN": 0.04, "HSE06": 0.06}, "band_offset_shift_eV": {"r2SCAN": null, "HSE06": null}}, {"relaxed_in": "r2SCAN", "place": "the interior of Ge", "sort": "in place of Ge", "height_over_the_boundary_A": 12.4, "neighbours": "2 Ge at 2.44 to 2.59 Å", "replaces_atom": 121, "moved_off_that_site_A": 1.0, "largest_move_of_another_atom_A": 0.7, "counts_as_the_interface": false, "energy_eV": {"r2SCAN": -0.46}}, {"relaxed_in": "r2SCAN", "place": "the interior of Ge", "sort": "as an interstitial", "height_over_the_boundary_A": 12.6, "neighbours": "2 Ge at 2.39 to 2.43 Å", "largest_move_of_another_atom_A": 1.0, "counts_as_the_interface": false, "energy_eV": {"r2SCAN": 0.01}}, {"relaxed_in": "r2SCAN", "place": "the interior of Ge", "sort": "as an interstitial", "height_over_the_boundary_A": 14.7, "neighbours": "2 Ge at 2.40 to 2.43 Å", "largest_move_of_another_atom_A": 1.0, "counts_as_the_interface": false, "energy_eV": {"r2SCAN": 0.01, "HSE06": 0.04}}], "change_in_an_electrons_potential_energy": {"about": "In r²SCAN, with the dopant on that lowest site: the median over the other atoms in slices of 4 Å, against the deep atoms of Si.", "height_over_the_boundary_A": [-25, -21, -17, -13, -10, -6, -2, 2, 6, 10, 14, 18, 23, 27], "eV": [-0.03, -0.01, 0.0, 0.01, -0.01, -0.05, -0.17, -0.41, -0.31, -0.22, -0.16, -0.12, -0.09, -0.06]}, "why_null": ["For r²SCAN's shift, HSE06's shift, the lower density's shift, the shift over all sorts of site and a shift in sites: the doped cell has a partly filled band or bent bands, so that the shift depends on where it's read."], "structures": {"about": "Cartesian positions in Å, both relaxed in r²SCAN. The doped one has the lowest site at the interface, and began with the dopant in a hole of the clean one. Atoms count from 1.", "cell": [[6.668, 0.0, 0.0], [0.0, 9.4299, 0.0], [0.0, 0.0, 55.6069]], "boundary_z": 26.69, "clean": ["Si -0.008 0.008 0.714", "Si 2.214 3.151 0.714", "Si 4.436 6.295 0.714", "Si 4.455 8.639 0.714", "Si 0.010 2.352 0.714", "Si 2.232 5.495 0.714", "Si 1.113 8.643 2.623", "Si 3.336 2.357 2.623", "Si 5.559 5.500 2.623", "Si 3.331 0.003 2.623", "Si 5.554 3.147 2.623", "Si 1.109 6.290 2.623", "Si 4.445 8.645 4.545", "Si -0.001 2.358 4.545", "Si 2.222 5.502 4.545", "Si -0.001 0.001 4.545", "Si 2.222 3.145 4.545", "Si 4.444 6.288 4.545", "Si 3.334 0.001 6.469", "Si 5.557 3.144 6.469", "Si 1.111 6.287 6.470", "Si 1.111 8.645 6.469", "Si 3.333 2.359 6.469", "Si 5.556 5.502 6.469", "Si -0.001 0.000 8.394", "Si 2.222 3.144 8.394", "Si 4.445 6.287 8.394", "Si 4.444 8.645 8.394", "Si -0.001 2.358 8.394", "Si 2.222 5.501 8.394", "Si 1.110 8.644 10.318", "Si 3.333 2.358 10.318", "Si 5.556 5.501 10.318", "Si 3.333 0.000 10.319", "Si 5.556 3.143 10.319", "Si 1.111 6.287 10.319", "Si 4.444 8.644 12.243", "Si -0.001 2.357 12.243", "Si 2.222 5.501 12.243", "Si 0.000 0.000 12.243", "Si 2.223 3.144 12.243", "Si 4.445 6.287 12.243", "Si 3.333 0.000 14.168", "Si 5.556 3.143 14.168", "Si 1.110 6.286 14.168", "Si 1.110 8.644 14.168", "Si 3.332 2.357 14.168", "Si 5.555 5.501 14.168", "Si -0.001 0.000 16.092", "Si 2.222 3.143 16.092", "Si 4.445 6.287 16.092", "Si 4.444 8.644 16.092", "Si -0.001 2.357 16.092", "Si 2.222 5.501 16.092", "Si 1.110 8.644 18.017", "Si 3.333 2.357 18.017", "Si 5.555 5.500 18.017", "Si 3.333 0.000 18.017", "Si 5.556 3.143 18.016", "Si 1.111 6.286 18.017", "Si 4.444 8.644 19.941", "Si -0.001 2.357 19.941", "Si 2.221 5.500 19.941", "Si -0.001 -0.001 19.941", "Si 2.222 3.143 19.941", "Si 4.444 6.286 19.941", "Si 3.334 0.000 21.865", "Si 5.556 3.143 21.866", "Si 1.110 6.287 21.866", "Si 1.111 8.644 21.865", "Si 3.334 2.357 21.865", "Si 5.556 5.500 21.865", "Si -0.004 0.001 23.787", "Si 2.219 3.144 23.787", "Si 4.442 6.288 23.787", "Si 4.447 8.641 23.787", "Si 0.001 2.354 23.787", "Si 2.224 5.498 23.788", "Si 1.119 8.637 25.697", "Si 3.342 2.350 25.696", "Si 5.565 5.492 25.696", "Si 3.324 0.006 25.696", "Si 5.546 3.148 25.696", "Si 1.101 6.293 25.696", "Ge 4.414 8.664 27.679", "Ge -0.031 2.378 27.678", "Ge 2.192 5.520 27.678", "Ge 0.029 -0.022 27.678", "Ge 2.251 3.121 27.678", "Ge 4.474 6.265 27.678", "Ge 3.356 -0.017 29.737", "Ge 5.579 3.126 29.737", "Ge 1.133 6.270 29.737", "Ge 1.086 8.660 29.737", "Ge 3.309 2.374 29.737", "Ge 5.531 5.516 29.737", "Ge 0.020 -0.015 31.788", "Ge 2.242 3.128 31.788", "Ge 4.465 6.271 31.787", "Ge 4.422 8.659 31.788", "Ge -0.024 2.372 31.788", "Ge 2.199 5.515 31.788", "Ge 1.089 8.659 33.836", "Ge 3.311 2.373 33.836", "Ge 5.534 5.515 33.836", "Ge 3.354 -0.014 33.837", "Ge 5.576 3.128 33.837", "Ge 1.131 6.272 33.836", "Ge 4.422 8.659 35.885", "Ge -0.023 2.372 35.886", "Ge 2.199 5.515 35.885", "Ge 0.019 -0.015 35.885", "Ge 2.242 3.128 35.885", "Ge 4.465 6.272 35.885", "Ge 3.354 -0.015 37.935", "Ge 5.577 3.128 37.935", "Ge 1.131 6.272 37.934", "Ge 1.089 8.659 37.934", "Ge 3.311 2.372 37.935", "Ge 5.533 5.516 37.934", "Ge 0.020 -0.015 39.984", "Ge 2.243 3.128 39.984", "Ge 4.465 6.272 39.984", "Ge 4.423 8.659 39.984", "Ge -0.023 2.372 39.984", "Ge 2.199 5.515 39.984", "Ge 1.089 8.659 42.033", "Ge 3.311 2.372 42.033", "Ge 5.534 5.515 42.033", "Ge 3.354 -0.015 42.033", "Ge 5.577 3.128 42.033", "Ge 1.131 6.272 42.033", "Ge 4.423 8.659 44.082", "Ge -0.022 2.372 44.082", "Ge 2.200 5.516 44.082", "Ge 0.021 -0.015 44.083", "Ge 2.243 3.128 44.082", "Ge 4.466 6.272 44.082", "Ge 3.355 -0.015 46.131", "Ge 5.578 3.128 46.132", "Ge 1.132 6.272 46.132", "Ge 1.090 8.659 46.132", "Ge 3.312 2.372 46.131", "Ge 5.534 5.515 46.131", "Ge 0.022 -0.014 48.181", "Ge 2.244 3.128 48.180", "Ge 4.466 6.272 48.180", "Ge 4.424 8.659 48.180", "Ge -0.021 2.373 48.180", "Ge 2.201 5.516 48.180", "Ge 1.091 8.659 50.229", "Ge 3.313 2.373 50.229", "Ge 5.535 5.516 50.229", "Ge 3.356 -0.015 50.229", "Ge 5.579 3.128 50.229", "Ge 1.133 6.271 50.229", "Ge 4.422 8.661 52.279", "Ge -0.023 2.374 52.279", "Ge 2.199 5.518 52.279", "Ge 0.024 -0.016 52.279", "Ge 2.247 3.127 52.279", "Ge 4.469 6.270 52.279", "Ge 3.365 -0.020 54.339", "Ge 5.587 3.122 54.339", "Ge 1.142 6.266 54.339", "Ge 1.082 8.665 54.339", "Ge 3.305 2.379 54.339", "Ge 5.527 5.522 54.339"], "doped": ["Si -0.009 0.004 0.723", "Si 2.214 3.148 0.722", "Si 4.436 6.291 0.722", "Si 4.459 8.632 0.720", "Si 0.013 2.346 0.719", "Si 2.236 5.489 0.718", "Si 1.126 8.630 2.616", "Si 3.348 2.344 2.616", "Si 5.571 5.487 2.615", "Si 3.339 -0.007 2.620", "Si 5.562 3.136 2.620", "Si 1.117 6.279 2.620", "Si 4.465 8.625 4.526", "Si 0.020 2.339 4.527", "Si 2.242 5.482 4.527", "Si 0.016 -0.016 4.530", "Si 2.239 3.128 4.531", "Si 4.461 6.271 4.530", "Si 3.358 -0.023 6.442", "Si 5.581 3.120 6.444", "Si 1.136 6.264 6.444", "Si 1.139 8.619 6.439", "Si 3.361 2.332 6.441", "Si 5.584 5.475 6.440", "Si 0.032 -0.030 8.356", "Si 2.255 3.114 8.359", "Si 4.477 6.257 8.357", "Si 4.481 8.612 8.350", "Si 0.035 2.325 8.354", "Si 2.258 5.469 8.354", "Si 1.155 8.605 10.265", "Si 3.377 2.319 10.269", "Si 5.600 5.461 10.267", "Si 3.374 -0.036 10.266", "Si 5.597 3.106 10.272", "Si 1.151 6.250 10.272", "Si 4.497 8.598 12.172", "Si 0.051 2.311 12.183", "Si 2.273 5.455 12.182", "Si 0.048 -0.044 12.181", "Si 2.271 3.100 12.188", "Si 4.493 6.243 12.184", "Si 3.390 -0.050 14.086", "Si 5.613 3.092 14.101", "Si 1.167 6.236 14.100", "Si 1.171 8.591 14.090", "Si 3.393 2.305 14.099", "Si 5.616 5.447 14.093", "Si 0.065 -0.058 16.006", "Si 2.286 3.087 16.019", "Si 4.509 6.228 16.010", "Si 4.515 8.583 15.988", "Si 0.067 2.297 16.012", "Si 2.289 5.441 16.011", "Si 1.190 8.577 17.913", "Si 3.408 2.291 17.932", "Si 5.633 5.432 17.919", "Si 3.407 -0.063 17.897", "Si 5.628 3.078 17.932", "Si 1.184 6.222 17.931", "Si 4.538 8.570 19.787", "Si 0.081 2.283 19.846", "Si 2.308 5.424 19.841", "Si 0.083 -0.072 19.829", "Si 2.302 3.072 19.857", "Si 4.527 6.214 19.834", "Si 3.427 -0.071 21.682", "Si 5.642 3.064 21.769", "Si 1.203 6.206 21.762", "Si 1.221 8.554 21.729", "Si 3.422 2.281 21.774", "Si 5.651 5.420 21.745", "Si 0.131 -0.099 23.649", "Si 2.308 3.072 23.704", "Si 4.545 6.213 23.658", "Si 4.584 8.571 23.554", "Si 0.109 2.235 23.663", "Si 2.331 5.424 23.682", "Si 1.299 8.555 25.542", "Si 3.411 2.310 25.641", "Si 5.716 5.311 25.488", "Si 3.442 -0.020 25.404", "Si 5.645 3.002 25.562", "Si 1.212 6.215 25.594", "Ge 4.963 8.330 26.808", "Ge -0.018 2.354 27.635", "Ge 2.279 5.533 27.626", "Ge 0.306 -0.028 27.546", "Ge 2.278 3.105 27.656", "Ge 4.645 6.016 27.465", "Ge 2.777 0.371 30.621", "Ge 5.587 3.101 29.751", "Ge 1.191 6.304 29.734", "Ge 0.819 8.684 29.844", "Ge 3.247 2.563 29.834", "Ge 5.578 5.517 29.699", "Ge -0.190 0.049 31.933", "Ge 2.173 3.289 31.905", "Ge 4.448 6.326 31.810", "Ge 4.242 8.710 32.231", "Ge -0.072 2.438 31.865", "Ge 2.148 5.661 31.886", "Ge 0.933 8.747 33.983", "Ge 3.241 2.454 33.943", "Ge 5.477 5.586 33.899", "Ge 3.188 0.072 34.206", "Ge 5.516 3.194 33.922", "Ge 1.067 6.373 33.945", "Ge 4.327 8.712 36.157", "Ge -0.089 2.449 35.984", "Ge 2.139 5.596 35.988", "Ge -0.096 0.065 36.040", "Ge 2.178 3.210 35.992", "Ge 4.411 6.332 35.975", "Ge 3.260 0.056 38.154", "Ge 5.517 3.192 38.037", "Ge 1.072 6.341 38.037", "Ge 1.004 8.726 38.066", "Ge 3.250 2.441 38.038", "Ge 5.477 5.576 38.026", "Ge -0.052 0.044 40.109", "Ge 2.185 3.191 40.082", "Ge 4.411 6.327 40.077", "Ge 4.359 8.711 40.152", "Ge -0.077 2.429 40.079", "Ge 2.145 5.576 40.079", "Ge 1.033 8.708 42.138", "Ge 3.262 2.424 42.121", "Ge 5.486 5.562 42.116", "Ge 3.292 0.039 42.173", "Ge 5.527 3.178 42.123", "Ge 1.080 6.324 42.124", "Ge 4.378 8.698 44.190", "Ge -0.064 2.413 44.160", "Ge 2.158 5.558 44.160", "Ge -0.030 0.029 44.177", "Ge 2.198 3.174 44.163", "Ge 4.421 6.313 44.161", "Ge 3.313 0.022 46.222", "Ge 5.540 3.164 46.201", "Ge 1.094 6.308 46.202", "Ge 1.052 8.692 46.207", "Ge 3.277 2.407 46.197", "Ge 5.500 5.548 46.196", "Ge -0.012 0.014 48.245", "Ge 2.212 3.157 48.238", "Ge 4.435 6.299 48.237", "Ge 4.395 8.684 48.247", "Ge -0.049 2.398 48.235", "Ge 2.173 5.542 48.235", "Ge 1.069 8.677 50.275", "Ge 3.292 2.391 50.270", "Ge 5.515 5.534 50.270", "Ge 3.330 0.006 50.283", "Ge 5.554 3.149 50.275", "Ge 1.109 6.292 50.275", "Ge 4.409 8.671 52.313", "Ge -0.036 2.384 52.309", "Ge 2.186 5.528 52.309", "Ge 0.007 -0.004 52.315", "Ge 2.230 3.140 52.312", "Ge 4.453 6.283 52.311", "Ge 3.355 -0.016 54.362", "Ge 5.579 3.127 54.359", "Ge 1.133 6.271 54.359", "Ge 1.077 8.667 54.356", "Ge 3.300 2.381 54.355", "Ge 5.523 5.524 54.354", "Br 4.167 8.534 29.132"]}, "notes_on_the_results": {"warnings": ["At the interface r²SCAN puts Br 0.36 eV lower in place of Ge, so the main values aren't those of its lowest site.", "Inside Ge, r²SCAN puts Br 0.47 eV lower in place of Ge, so the main value from there isn't counted from its lowest site."]}, "run_times": ["r²SCAN relaxation in our DFT code, 44 runs (168 to 169 atoms): 146 to 813 s each on 16 vCPUs (AMD EPYC).", "search of the dopant's sites with the learned potential PET-MAD (168 atoms): 539 s on 16 vCPUs (AMD EPYC).", "r²SCAN single point in our DFT code, 23 runs (2 to 169 atoms): 4 to 709 s each on 16 vCPUs (AMD EPYC).", "r²SCAN relaxation in our DFT code, 11 runs (168 to 337 atoms): 156 to 1,990 s each on 32 vCPUs (AMD EPYC, Intel Xeon).", "r²SCAN single point in our DFT code, 15 runs (168 to 337 atoms): 218 to 769 s each on 32 vCPUs (AMD EPYC, Intel Xeon).", "r²SCAN single point in our DFT code (168 atoms): 1,070 s on 60 vCPUs (Intel Xeon).", "HSE06 single point in our DFT code, 6 runs (168 to 169 atoms): 223 to 906 s each on 60 vCPUs (AMD EPYC, Intel Xeon).", "HSE06 single point in our DFT code, 6 runs (168 to 169 atoms): 85 to 135 s each on 32 vCPUs (AMD EPYC).", "HSE06 single point in our DFT code (2 atoms): 10 s on 16 vCPUs (AMD EPYC).", "r²SCAN band edges of a bulk crystal in our DFT code, 4 runs (2 atoms): 4 to 11 s each on 16 vCPUs (AMD EPYC).", "HSE06 band edges of a bulk crystal in our DFT code, 2 runs (2 atoms): 6 to 9 s each on 16 vCPUs (AMD EPYC)."]}